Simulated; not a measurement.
{"formula": "BeMoN2", "space_group": "P6_3mc", "property": "refractive index and optical absorption", "method": {"name": "r²SCAN by independent particles, moved to HSE06's gap, without excitons, local fields, phonons or spin–orbit coupling", "program": "dft", "known_error": "In our tests on 54 crystals with direct gaps over 1.2 eV, it missed the refractive index measured below the gap by 3% on average, while Abbe numbers were about a quarter too high, and absorption near the edge was often only half the measured."}, "notes": ["The onsets share the error of HSE06's gap. In our tests on 150 semiconductors to which it gave 1 to 4 eV, HSE06 missed the measured gap by 0.3 eV on average, and was up to about 1 eV too narrow in ionic ones."], "caution": "The crystal's structure or ground state is in some doubt; see the notes after the results.", "values": {"refractive_index_at_long_wavelengths": 3.22, "electronic_permittivity": 10.4, "refractive_index_at_589_nm": 3.53, "refractive_index_at_589_nm_by_polarisation": {"across c": 3.78, "along c": 2.98}, "birefringence_at_long_wavelengths": 0.551, "birefringence_at_589_nm": 0.795, "abbe_number": null, "onset_of_direct_absorption_at_1_per_μm_eV": 2.38, "onset_above_band_gap_eV": 0.91, "onset_of_direct_absorption_at_10_per_μm_eV": 3.02, "direct_absorption_at_589_nm_per_μm": 0, "efficiency_of_an_ideal_solar_cell_0.5_μm_thick_by_direct_absorption_percent": 8.0}, "structure": {"cell": {"a": 2.83, "c": 10.313}, "sites": [["Be", "2b", "1/3", "2/3", 0], ["Mo", "2b", "1/3", "2/3", 0.2238], ["N", "2b", "1/3", "2/3", 0.5867], ["N", "2b", "1/3", "2/3", 0.8439]], "relaxed_in": "r²SCAN", "starting_structure": "a guess, made by putting other elements into another crystal's structure, and relaxing or resizing it with learned potentials"}, "ground_state": {"method": "r²SCAN", "program": "dft", "energy_above_hull_meV_per_atom": 49, "magnetic_order": "none"}, "notes_on_the_results": {"notes": ["Every transition is moved up by 0.62 eV, which makes the least direct gap 2.37 eV, as in HSE06. The band gap in HSE06 is 1.47 eV, and without phonons nothing is absorbed between the two.", "The transition across r²SCAN's least direct gap, at Γ, is allowed: its Kane energy 2|p|²/m is 2.77 eV, as a mean over polarisations (4.2 across c and 0.00 along c). That is summed over the 2 transitions within about 0.03 eV of the lowest.", "Some polarisation reaches 1 per μm at 2.37 eV, and at 2.96 eV all of them do, a spread of 0.59 eV. By axis, it is first reached at 2.37 eV across c and 2.96 eV along c.", "Up to 9 eV, the mean ε₂, smoothed by 0.1 eV, has peaks of 14 at 5.4 eV and 13 at 7.6 eV.", "The mean index rises by 0.3331 from 656 to 486 nm, for an Abbe number of 7.6, which doesn't count, since the crystal absorbs at or near those wavelengths.", "Sunlight (AM1.5G) offers 30.2 mA/cm² above the band gap of 1.47 eV, of which a film 500 nm thick on a mirror, with no reflection at its front, absorbs 7.7 by direct transitions. With only the radiative loss of a perfect absorber with that gap, a film's efficiency would be 8.0%. With so indirect a gap a real film also absorbs with a phonon's help, as silicon does, and could be far more efficient.", "The remaining notes are on the crystal's structure and ground state.", "The crystal lies 49 meV per atom above another structure of this formula, one from our own calculations in space group P6_3mc too but with its atoms arranged differently.", "At its size, the gap in r²SCAN is typically 20 to 40% too narrow, by our tests, and can be under half the real one."]}, "run_times": {"this_property": ["HSE06 single point with band energies (8 atoms, 300 k-points, bands at 1 k-point): 18 s on 16 vCPUs (Intel Xeon).", "HSE06 single point (8 atoms, 300 k-points): 15 s on 16 vCPUs (Intel Xeon).", "r²SCAN single point with independent-particle optics (8 atoms, 588 k-points, 55 bands, k·p interpolation between the k-points): 40 s on 4 vCPUs (Intel Xeon).", "r²SCAN single point with independent-particle optics (8 atoms, 588 k-points, 1 k-point for the optics, 21 empty bands): 18 s on 4 vCPUs (Intel Xeon).", "Together these used 13 vCPU-minutes."]}}